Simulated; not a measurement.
{"formula": "La8Sb5As", "space_group": "I-4", "property": "plasma frequency and Fermi velocity", "method": {"name": "r²SCAN+rVV10", "program": "The DFT code and BoltzTraP2 26.3.1", "known_error": "In our tests on 28 metals, its plasma frequencies missed the measured ones by 13% in the median and were mostly too high, most of all in the magnets Fe and FeSn, at 1.7 and 2.6 times the measured."}, "notes": ["BoltzTraP2 interpolated the bands from 186 irreducible k-points. The sums over the Fermi surface are at 300 K, without spin–orbit coupling. The plasma frequency is Drude's, unscreened. All electrons are taken to have one mean free path λ, which isn't calculated. Correlations that make electrons heavier are left out."], "structure": {"cell": {"a": 9.57, "c": 9.648}, "sites": [["La", "8g", 0.0702, 0.3224, 0.9484], ["La", "8g", 0.0713, 0.1925, 0.3005], ["Sb", "2a", 0, 0, 0], ["Sb", "8g", 0.1203, 0.2472, 0.626], ["As", "2c", 0, 0.5, 0.25]], "relaxed_in": "r²SCAN+rVV10", "starting_structure": "a calculated one from the Alexandria database"}, "values": {"plasma_frequency_eV": 1.94, "rms_fermi_velocity_1e5_m_per_s": 2.0, "resistivity_times_mean_free_path_1e-16_ohm_m2": 27.6, "lowest_plasma_frequency_eV": 1.71, "highest_plasma_frequency_eV": 2.05, "resistivity_times_mean_free_path_along_best_axis_1e-16_ohm_m2": 25.2, "resistivity_times_mean_free_path_along_worst_axis_1e-16_ohm_m2": 33.9}, "ground_state": {"method": "r²SCAN+rVV10", "program": "dft", "energy_above_hull_meV_per_atom": 18, "magnetic_order": "none"}, "notes_on_the_results": {"notes": ["The plasma frequency is 2.05 eV in the ab plane and 1.71 along c, with a root mean square of 1.94. On their own k-mesh, these sums have 1.14 states per eV and atom at the Fermi level.", "The resistivity times λ is 25.2 × 10⁻¹⁶ Ω m² in the ab plane and 33.9 along c, with a harmonic mean of 27.6."]}, "run_times": {"this_property": ["r²SCAN+rVV10 single point with band energies, 5 runs (14 atoms, 96 k-points): from 10 s (bands at 32 k-points) to 80 s (bands at 320 k-points) on 16 vCPUs (AMD EPYC), summing to 4.5 min.", "BoltzTraP2, band interpolation and Boltzmann transport, 3 runs (14 atoms, 6 bands): from 3 s (32 irreducible k-points) to 4 s (186 irreducible k-points) on 4 vCPUs (AMD EPYC), summing to 10 s.", "Together these used 72 vCPU-minutes."]}}